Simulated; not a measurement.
{"formula": "Sc2MoGa5", "space_group": "I4mm", "property": "optical response and colour of a metal", "method": {"name": "r²SCAN", "program": "dft", "known_error": "In our tests on 21 metals, its reflectance near 633 nm missed the measured one by 4 percentage points in the median, but by 19 to 28 in copper, TiN and AuAl₂, and in an earlier test by 38 in VN."}, "notes": ["The spectrum is that of independent particles, without local fields or spin–orbit coupling. The free electrons' damping isn't calculated, but taken as 0.1 eV. The transitions between bands are smeared by 0.1 eV, and their lifetimes, which would smooth peaks and dips, are left out.", "A reflectance is a flat surface's at normal incidence, and the colour is that of its mirror reflection in daylight. They and ε are means over polarisations. The film is free-standing and has that mean ε, and the sunlight is AM1.5G. The sphere is far smaller than the wavelength, and a value for a range is a mean over photon energy. The dip is the lowest clear local minimum from 390 to 750 nm, and its place is only rough.", "The lowest plasmon is taken as the first energy at which ε₁ rises through zero with an ε₂ under 2, or under 5 if that zero is sharp. The strongest peak of energy loss can lie far higher. Over 8 eV ε₁ often grazes zero, so the plasmon can be many eV wide, and another zero could have counted. Its energy hasn't been tested against measurement."], "structure": {"cell": {"a": 6.186, "c": 6.944}, "sites": [["Sc", "4b", 0, 0.5, 0], ["Mo", "2a", 0, 0, 0.0912], ["Ga", "2a", 0, 0, 0.4636], ["Ga", "8c", 0.2099, 0.2099, 0.7544]], "relaxed_in": "r²SCAN", "starting_structure": "a calculated one from the Alexandria database"}, "values": {"unscreened_plasma_energy_of_free_electrons_eV": 3.07, "least_unscreened_plasma_energy_over_polarisations_eV": 2.88, "polarisation_of_plasmon_and_onset": "none, as they are those of the mean ε", "lowest_plasmon_eV": 15.25, "interband_onset_eV": null, "reflectance_percent": {"450 nm": 53, "550 nm": 54, "633 nm": 52, "650 nm": 52}, "permittivity_at_633_nm": {"ε1": 7.8, "ε2": 23}, "dip_in_reflectance": {"wavelength_nm": 620, "reflectance_percent": 51}, "interband_ε2": {"0.5 eV": 13, "0.75 eV": 39, "1 eV": 40, "1.25 eV": 32, "1.5 eV": 31, "2 eV": 23, "3 eV": 21, "5 eV": 12}, "colour_CIELAB": {"L*": 78, "a*": -2, "b*": 0, "C*": 2}, "sunlight_absorbed_by_an_opaque_piece_percent": 44, "daylight_through_a_10_nm_film_percent": 18, "width_of_hyperbolic_range_eV": 0.0, "absorption_of_a_small_sphere_in_water_um2_per_um3": {"400 to 700 nm": 10, "700 to 1350 nm": 3.9}, "mean_interband_ε2_from_800_to_2500_nm": 33}, "ground_state": {"method": "r²SCAN", "program": "dft", "energy_above_hull_meV_per_atom": 88, "magnetic_order": "none"}, "notes_on_the_results": {"notes": ["The free electrons' plasma energy is 3.07 eV (3.2 across c and 2.9 along c). The mean ε₁ first rises through zero at 0.42 eV, but with an ε₂ of 21 that is too damped to count as a plasmon. The lowest zero that is sharp, or has little loss, is the plasmon at 15.25 eV.", "Up to 8 eV, the mean ε₂ of the transitions between bands has a local peak of 43 at 0.9 eV. It is already over 1 at 0.3 eV, the lowest energy that is looked at, so no onset is given. A clear window, in which it stays under 1 just above the plasmon, is looked for only where the plasmon lies under 5 eV.", "At 633 nm, depending on the polarisation, it reflects 54% across c and 47% along c, a contrast of 8 points by the unrounded values.", "The absorption of a small sphere of it in water has no strong, clear peak between 0.5 and 5 eV, but rises to 45 μm² per μm³ by 5 eV. The sphere's plasmon needs ε₁ near −3.5 and a small ε₂.", "From 2.88 eV to 3.07 eV, ε₁ is negative for one polarisation and positive for another, and that is the widest of several such stretches. But to count as hyperbolic it has to be larger in size than ε₂ in both, and no such range is 0.05 eV wide. Within that stretch it comes nearest at 2.96 eV, where ε is 2.9 + 19i across c and −1.3 + 24i along c."]}, "run_times": {"this_property": ["r²SCAN single point with independent-particle optics (8 atoms, 8×8×8 k-mesh, 106 bands, k·p interpolation between the k-points): 56 s on 4 vCPUs (Intel Xeon)."]}}